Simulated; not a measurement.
{"formula": "TeSe2", "space_group": "C2", "property": "Pockels effect", "method": {"name": "r²SCAN perturbation theory for χ⁽²⁾, the Raman tensors and the Born charges, and r²SCAN+rVV10 finite displacements for the vibrations at Γ, in a clamped cell at 0 K and at low optical frequency", "program": "The DFT code, with our own scripts for combining those by Veithen, Gonze and Ghosez's formula", "known_error": "In our tests on three crystals whose gaps in r²SCAN are under 1.5 eV, CdSe's r was 0.9 times the measured one, GaAs's 1.4 times, and CuCl's had the wrong sign."}, "notes": ["r is in Voigt's notation, with x along a, y along b and z normal to both. Symmetry gives the entries that aren't listed, and all change sign in the inverted crystal.", "Each largest value is over all polarisations of the light and directions of the field. The field's sense, which isn't given, is the one that makes r positive, and its parts' signs follow that.", "A field E changes the refractive index n by −n³rE/2.", "The electrons' and the ions' parts are given for the six largest entries only.", "The values leave out spin–orbit coupling.", "The remaining notes are on the crystal's structure and ground state.", "Without spin–orbit coupling, a narrow gap in r²SCAN+rVV10 of a compound of Sb, Te, Hg or Tl can be too wide as well as too narrow."], "structure": {"cell": {"a": 7.6, "b": 4.257, "c": 5.345, "beta": 91.11}, "sites": [["Te", "2a", 0, 0, 0], ["Se", "4c", 0.1157, 0.6172, 0.6599]], "relaxed_in": "r²SCAN+rVV10", "starting_structure": "a calculated one from the Materials Project"}, "values": {"largest_r_pm_per_V": 19.7, "largest_n3r_pm_per_V": 940, "largest_n3r_over_the_permittivity_along_the_field_pm_per_V": 48.1, "of_the_largest_r": {"light_polarised": "along b", "field": "along b", "electrons_part_pm_per_V": 8.86, "ions_part_pm_per_V": 10.8, "clamped_permittivity_along_the_field": 19.5, "vibrations_that_give_most": [{"frequency_cm-1": 112, "part_pm_per_V": 9.92, "kinetic_energy": "58% on Se and 42% on Te"}]}, "r_pm_per_V": {"r22": -19.7, "r61": 8.15, "r12": 5.71, "r63": 4.56, "r32": -2.48, "r43": -2.37, "r52": 1.52, "r41": 0.49}, "electrons_parts_pm_per_V": {"r22": -8.86, "r61": 6.79, "r12": 6.22, "r63": 1.79, "r32": -0.5, "r43": -0.7}, "ions_parts_pm_per_V": {"r22": -10.8, "r61": 1.36, "r12": -0.51, "r63": 2.77, "r32": -1.99, "r43": -1.68}, "refractive_indices_for_light_polarised": {"at θ = 69° from z and φ = 180° from x": 3.625, "along b": 3.629, "at θ = 21° from z and φ = 0° from x": 4.616}}, "ground_state": {"method": "r²SCAN+rVV10", "program": "dft", "energy_above_hull_meV_per_atom": 0, "magnetic_order": "none"}, "notes_on_the_results": {"notes": ["The electrons' response keeps r²SCAN's own gap, which is about 1.1 eV on its k-mesh, though a mesh can miss the band edges. The cell is clamped, as above its acoustic resonances, so the part that a piezoelectric strain adds is left out.", "The product n³r is largest for about the same light and field as r.", "The ratio of n³r to the clamped permittivity along the field is largest for about the same light and field as r."]}, "run_times": {"this_property": ["r²SCAN DFPT Raman tensors and χ⁽²⁾ with their ground state (3 atoms, 180 k-points, 800-point k-mesh for the density and further k-points of its own for the field's response): 10 min on 16 vCPUs (AMD EPYC).", "r²SCAN+rVV10 finite-difference Γ-point phonons with their ground state (3 atoms, 240 k-points): 23 s on 16 vCPUs (AMD EPYC).", "r²SCAN DFPT permittivity and Born charges with their ground state (3 atoms, 240 k-points, further k-points of its own for the field's response): 3.6 min on 4 vCPUs (AMD EPYC 7R43).", "Together these used 3.1 vCPU-hours."]}}